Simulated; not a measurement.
{"formula": "AuSb", "space_group": "Fm-3m", "property": "Bader charges", "method": {"name": "r²SCAN, with Bader's analysis of the density", "program": "our DFT code", "known_error": "In our tests on over 100 crystals, our DFT code's and VASP's mean charges of an element differed by 0.01 e in the median, and by about 0.3 e at most, in perchlorates, where our DFT code's match a calculation with all the electrons."}, "notes": ["A Bader charge is not an oxidation state: in a salt it's usually smaller, and in an alloy it also counts how the atoms share the space.", "Our own script averages the atoms' charges, and gives any maximum of the density on a bond between two like atoms of a non-metal or metalloid to those atoms.", "Electrons between the atoms, as in an electride, count as an atom's unless the density has a maximum there.", "The values leave out spin–orbit coupling."], "values": {"mean_charges_e": {"Au": -0.57, "Sb": 0.57}, "mean_basin_volumes_Å3": {"Au": 23.8, "Sb": 22.5}}, "structure": {"cell": {"a": 5.7}, "sites": [["Au", "4a", 0, 0, 0], ["Sb", "4b", 0.5, 0.5, 0.5]], "relaxed_in": "r²SCAN", "starting_structure": "a calculated one from the Alexandria database"}, "ground_state": {"method": "r²SCAN", "program": "our DFT code", "energy_above_hull_meV_per_atom": 27, "magnetic_order": "none"}, "notes_on_the_results": {"notes": ["The remaining notes are on the crystal's structure and ground state.", "The crystal's relaxation began in space group P2_1/m with 4 atoms in the primitive cell, and ended within 0.03 Å of the higher symmetry of space group Fm-3m."]}, "run_times": {"this_property": ["Our DFT code, r²SCAN single point with Bader charges (2 atoms, 17×17×17 k-mesh): 5 s on 4 vCPUs (AMD EPYC)."]}}